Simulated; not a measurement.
{"formula": "CsMnBr3", "space_group": "P6_3/mmc", "property": "formation and cohesive energy", "units": {"formation energy": "eV per atom", "cohesive energy": "eV per atom"}, "notes": ["The measured volume is a single paper's, mostly at room temperature, and other papers' can differ from it by 1 or 2%.", "These energies are for 0 K, without zero-point motion, and without spin–orbit coupling unless their method names it.", "The starting structure is a measured one from the Crystallography Open Database, with 10 atoms in the primitive cell.", "The ground states with a U are in r²SCAN+U+rVV10 (U = 1.7 eV on Mn) and PBE+U (U = 3.9 eV on Mn).", "Each ground state has the lowest of a few collinear magnetic orders, which needn't be the real crystal's.", "A method without structure_from relaxed the crystal itself. Its time sums all of its runs on this crystal, with any search of magnetic orders. A method with structure_from starts from that ground state, whose runs its time leaves out, and so does one with relaxed_again_from, which then relaxes the crystal by its own method. Runs on elements and free atoms, which many crystals share, are mostly left out too. Machines differ, so like runs' times can differ severalfold. K-points are counted before symmetry."], "calculated": {"the local density approximation": [{"method": "LDA", "program": "our DFT code", "notes": ["Its PAW files were made for PBE, and in tests two programs' LDA formation energies typically differed by 0.01 eV per atom, and by 0.02 in oxides."], "values": {"formation energy": -1.118}, "volume_above_measured_percent": -12.7, "magnetic_order": "antiferromagnetic", "vCPU_hours": 0.68, "longest_run": "Our DFT code, LDA relaxation (20 atoms, 18 k-points, spin-polarised, 5 steps): 38 s on 16 vCPUs (AMD EPYC)"}], "GGAs": [{"method": "AM05", "program": "VASP 6.6.1", "values": {"formation energy": -1.17}, "volume_above_measured_percent": 1.8, "magnetic_order": "antiferromagnetic", "notes_on_the_results": {"notes": ["Its formation energy is from bcc Cs (space group Im-3m), fcc Mn (space group Fm-3m, not its usual form) and solid Br₂ (space group Cmce)."]}}, {"method": "BLYP", "program": "our DFT code", "values": {"formation energy": -1.305}, "volume_above_measured_percent": 15.9, "magnetic_order": "antiferromagnetic", "vCPU_hours": 0.76, "longest_run": "Our DFT code, BLYP relaxation (10 atoms, 80 k-points, spin-polarised, 6 steps): 2.3 min on 4 vCPUs (Intel Xeon)"}, {"method": "PBE", "program": "our DFT code", "values": {"formation energy": -1.253}, "volume_above_measured_percent": 5.5, "magnetic_order": "antiferromagnetic", "vCPU_hours": 1.1, "longest_run": "Our DFT code, PBE relaxation (10 atoms, 36 k-points, spin-polarised, 5 steps): 92 s on 4 vCPUs (Intel Xeon)"}, {"method": "PBEsol", "program": "our DFT code", "values": {"formation energy": -1.192}, "volume_above_measured_percent": -5.2, "magnetic_order": "antiferromagnetic", "vCPU_hours": 0.8, "longest_run": "Our DFT code, PBEsol relaxation (20 atoms, 18 k-points, spin-polarised, 5 steps): 52 s on 16 vCPUs (AMD EPYC)"}, {"method": "revPBE", "program": "our DFT code", "values": {"formation energy": -1.273}, "volume_above_measured_percent": 17.3, "magnetic_order": "antiferromagnetic", "vCPU_hours": 0.64, "longest_run": "Our DFT code, revPBE relaxation (10 atoms, 36 k-points, spin-polarised, 6 steps): 2.0 min on 4 vCPUs (Intel Xeon)"}, {"method": "RPBE", "program": "our DFT code", "values": {"formation energy": -1.288}, "volume_above_measured_percent": 19.7, "magnetic_order": "antiferromagnetic", "vCPU_hours": 0.8, "longest_run": "Our DFT code, RPBE relaxation (10 atoms, 36 k-points, spin-polarised, 6 steps): 53 s on 4 vCPUs (Intel Xeon)"}], "GGAs with dispersion forces": [{"method": "BEEF-vdW", "program": "VASP 6.6.1", "values": {"formation energy": -1.383}, "volume_above_measured_percent": 9.9, "magnetic_order": "antiferromagnetic"}, {"method": "optB86b-vdW", "program": "VASP 6.6.1", "values": {"formation energy": -1.297}, "volume_above_measured_percent": -4.1, "magnetic_order": "antiferromagnetic"}, {"method": "optB88-vdW", "program": "VASP 6.6.1", "values": {"formation energy": -1.334}, "volume_above_measured_percent": -2.7, "magnetic_order": "antiferromagnetic"}, {"method": "PBE+D3", "program": "our DFT code", "values": {"formation energy": -1.268}, "volume_above_measured_percent": -2.1, "magnetic_order": "antiferromagnetic", "vCPU_hours": 0.57, "longest_run": "Our DFT code, PBE+D3 relaxation (10 atoms, 36 k-points, spin-polarised, 5 steps): 88 s on 4 vCPUs (Intel Xeon)"}, {"method": "rev-vdW-DF2", "program": "VASP 6.6.1", "values": {"formation energy": -1.28}, "volume_above_measured_percent": -3.6, "magnetic_order": "antiferromagnetic"}, {"method": "revPBE+D3", "program": "our DFT code", "caution": "Some of these results are doubtful; see the notes after them.", "values": {"formation energy": -1.292}, "volume_above_measured_percent": 0.6, "magnetic_order": "antiferromagnetic", "vCPU_hours": 0.65, "longest_run": "Our DFT code, revPBE+D3 single point (20 atoms, 72 k-points, spin-polarised): 47 s on 16 vCPUs (Intel Xeon)", "notes_on_the_results": {"notes": ["D3's coefficients change steeply with this crystal's size, which may have given it a false cell, energy, modulus or magnetic order."]}}, {"method": "rVV10", "program": "VASP 6.6.1", "values": {"formation energy": -1.249}, "volume_above_measured_percent": -2.7, "magnetic_order": "antiferromagnetic"}, {"method": "vdW-DF-cx", "program": "VASP 6.6.1", "values": {"formation energy": -1.28}, "volume_above_measured_percent": -4.6, "magnetic_order": "antiferromagnetic", "notes_on_the_results": {"notes": ["Its formation energy is from bcc Cs (space group Im-3m), antiferromagnetic fcc Mn (space group Fm-3m, not its usual form) and solid Br₂ (space group Cmce)."]}}, {"method": "vdW-DF2", "program": "VASP 6.6.1", "values": {"formation energy": -1.361}, "volume_above_measured_percent": 6.8, "magnetic_order": "antiferromagnetic"}, {"method": "vdW-DF3-opt2", "program": "VASP 6.6.1", "values": {"formation energy": -1.271}, "volume_above_measured_percent": -5.3, "magnetic_order": "antiferromagnetic", "notes_on_the_results": {"notes": ["Its formation energy is from bcc Cs (space group Im-3m), antiferromagnetic fcc Mn (space group Fm-3m, not its usual form) and solid Br₂ (space group Cmce)."]}}], "meta-GGAs": [{"method": "LAK", "program": "VASP 6.6.1", "values": {"formation energy": -1.645}, "volume_above_measured_percent": 2.0, "magnetic_order": "antiferromagnetic"}, {"method": "MS2", "program": "VASP 6.6.1", "values": {"formation energy": -1.406}, "volume_above_measured_percent": 0.8, "magnetic_order": "antiferromagnetic", "notes_on_the_results": {"notes": ["Its formation energy is from bcc Cs (space group Im-3m), antiferromagnetic distorted δ-Mn (space group I4/mmm, not its usual form) and solid Br₂ (space group Cmce)."]}}, {"method": "revTPSS", "program": "VASP 6.6.1", "notes": ["In our tests this functional took one or more elements, which it isn't run on, to energies that seem too low by over 0.1 eV per atom. A compound could do the same."], "values": {"formation energy": -1.33}, "volume_above_measured_percent": 2.1, "magnetic_order": "antiferromagnetic"}, {"method": "r²SCAN", "program": "our DFT code", "values": {"formation energy": -1.624, "cohesive energy": 3.2}, "volume_above_measured_percent": 1.1, "magnetic_order": "antiferromagnetic", "vCPU_hours": 1.0, "longest_run": "Our DFT code, r²SCAN relaxation (10 atoms, 36 k-points, spin-polarised, 5 steps): 2.4 min on 4 vCPUs (Intel Xeon)", "notes_on_the_results": {"notes": ["Its formation energy is from bcc Cs (space group Im-3m), antiferromagnetic δ-Mn (space group Im-3m, lower in r²SCAN than its usual form) and solid Br₂ (space group Cmce)."]}}, {"method": "r²SCAN", "program": "VASP 6.6.1", "values": {"formation energy": -1.628, "cohesive energy": 3.2}, "volume_above_measured_percent": 1.1, "magnetic_order": "antiferromagnetic", "notes_on_the_results": {"notes": ["Its formation energy is from bcc Cs (space group Im-3m), antiferromagnetic δ-Mn (space group Im-3m, lower in r²SCAN than its usual form) and solid Br₂ (space group Cmce)."]}}, {"method": "r²SCAN+D3", "program": "our DFT code", "values": {"formation energy": -1.628}, "volume_above_measured_percent": -2.1, "magnetic_order": "antiferromagnetic", "vCPU_hours": 1.2, "longest_run": "Our DFT code, r²SCAN+D3 relaxation (20 atoms, 18 k-points, spin-polarised, 4 steps): 97 s on 16 vCPUs (AMD EPYC)"}, {"method": "r²SCAN+D4", "program": "our DFT code", "values": {"formation energy": -1.623}, "volume_above_measured_percent": -1.2, "magnetic_order": "antiferromagnetic", "vCPU_hours": 0.77, "longest_run": "Our DFT code, r²SCAN+D4 relaxation (20 atoms, 18 k-points, spin-polarised, 4 steps): 53 s on 16 vCPUs (AMD EPYC)"}, {"method": "r²SCAN+rVV10", "program": "our DFT code", "values": {"formation energy": -1.624, "cohesive energy": 3.36}, "volume_above_measured_percent": -3.7, "magnetic_order": "antiferromagnetic", "vCPU_hours": 1.7, "longest_run": "Our DFT code, r²SCAN+rVV10 relaxation (10 atoms, 36 k-points, spin-polarised, 5 steps): 2.0 min on 16 vCPUs (Intel Xeon)", "notes_on_the_results": {"notes": ["Its formation energy is from bcc Cs (space group Im-3m), antiferromagnetic δ-Mn (space group Im-3m, lower in r²SCAN+rVV10 than its usual form) and solid Br₂ (space group Cmce)."]}}, {"method": "SCAN", "program": "VASP 6.6.1", "values": {"formation energy": -1.566}, "volume_above_measured_percent": -0.6, "magnetic_order": "antiferromagnetic"}], "functionals with a Hubbard U": [{"method": "PBE+U", "program": "our DFT code", "is_fitted_to_such_measurements": true, "notes": ["The reference energies of O₂, F₂, Cl₂ and each metal with a U, and most values of U, were fitted to measured formation enthalpies, which may have included this crystal's."], "values": {"formation energy": -1.46}, "volume_above_measured_percent": 8.6, "magnetic_order": "antiferromagnetic", "vCPU_hours": 0.61, "longest_run": "Our DFT code, PBE+U relaxation (10 atoms, 36 k-points, spin-polarised, 4 steps): 37 s on 4 vCPUs (Intel Xeon)"}, {"method": "r²SCAN+U+rVV10", "program": "our DFT code", "is_fitted_to_such_measurements": true, "notes": ["The reference energies of O₂, F₂, Cl₂ and each metal with a U, and most values of U, were fitted to measured formation enthalpies, which may have included this crystal's."], "values": {"formation energy": -1.643}, "volume_above_measured_percent": -2.5, "magnetic_order": "antiferromagnetic", "vCPU_hours": 1.4, "longest_run": "Our DFT code, r²SCAN+U+rVV10 relaxation (10 atoms, 36 k-points, spin-polarised, 5 steps): 69 s on 16 vCPUs (AMD EPYC)"}], "hybrid functionals": [{"method": "B3LYP", "program": "our DFT code", "values": {"formation energy": -1.65}, "volume_above_measured_percent": 13.3, "magnetic_order": "antiferromagnetic", "vCPU_hours": 2.6, "longest_run": "Our DFT code, B3LYP single point (20 atoms, 6 k-points, spin-polarised): 2.7 min on 16 vCPUs (Intel Xeon)"}, {"method": "HSE06", "program": "our DFT code", "values": {"formation energy": -1.626}, "volume_above_measured_percent": 5.6, "magnetic_order": "antiferromagnetic", "vCPU_hours": 6.5, "longest_run": "Our DFT code, HSE06 relaxation (20 atoms, 6 k-points, spin-polarised, 5 steps): 6.8 min on 16 vCPUs (AMD EPYC)"}, {"method": "HSEsol", "program": "our DFT code", "values": {"formation energy": -1.632}, "volume_above_measured_percent": -2.1, "magnetic_order": "antiferromagnetic", "vCPU_hours": 6.5, "longest_run": "Our DFT code, HSEsol single point (20 atoms, 6 k-points, spin-polarised): 5.4 min on 16 vCPUs (Intel Xeon)"}, {"method": "PBE0", "program": "our DFT code", "values": {"formation energy": -1.641}, "volume_above_measured_percent": 5.2, "magnetic_order": "antiferromagnetic", "vCPU_hours": 2.0, "longest_run": "Our DFT code, PBE0 single point (20 atoms, 6 k-points, spin-polarised): 2.0 min on 16 vCPUs (AMD EPYC)"}, {"method": "r²SCAN0", "program": "our DFT code", "values": {"formation energy": -1.8}, "volume_above_measured_percent": 1.8, "magnetic_order": "antiferromagnetic", "vCPU_hours": 2.9, "longest_run": "Our DFT code, r²SCAN0 single point (20 atoms, 6 k-points, spin-polarised): 3.6 min on 16 vCPUs (Intel Xeon)"}, {"method": "r²SCANh", "program": "our DFT code", "values": {"formation energy": -1.711}, "volume_above_measured_percent": 1.4, "magnetic_order": "antiferromagnetic", "vCPU_hours": 2.1, "longest_run": "Our DFT code, r²SCANh single point (20 atoms, 6 k-points, spin-polarised): 2.4 min on 16 vCPUs (Intel Xeon)"}]}, "without_a_value": [{"methods": ["OFR2 in VASP"], "why": "Our set-up doesn't run it."}], "notes_on_the_results": {"notes_on_several_methods": [{"methods": ["BLYP", "PBE", "PBEsol", "revPBE", "RPBE", "BEEF-vdW"], "note": "Its formation energy is from bcc Cs (space group Im-3m), α-Mn (space group I-43m, taken as ferrimagnetic, unlike the real metal) and solid Br₂ (space group Cmce)."}, {"methods": ["optB86b-vdW", "optB88-vdW", "PBE+D3", "rev-vdW-DF2", "revPBE+D3", "rVV10", "vdW-DF2", "revTPSS"], "note": "Its formation energy is from bcc Cs (space group Im-3m), antiferromagnetic γ-Mn (space group I4/mmm, not its usual form) and solid Br₂ (space group Cmce)."}, {"methods": ["LAK", "r²SCAN+D3", "r²SCAN+D4", "SCAN", "B3LYP", "HSE06", "HSEsol", "PBE0", "r²SCAN0", "r²SCANh"], "note": "Its formation energy is from bcc Cs (space group Im-3m), antiferromagnetic δ-Mn (space group Im-3m, not its usual form) and solid Br₂ (space group Cmce)."}]}}